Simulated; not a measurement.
{"formula": "CaPb3S4", "space_group": "Cmmm", "property": "spin–orbit splittings at the band edges", "method": {"name": "r²SCAN with spin–orbit coupling", "program": "dft", "known_error": "In our tests on 11 semiconductors with no atom heavier than tellurium, r²SCAN's split-off energies were typically 5% under the measured ones (in Carrier and Wei, arXiv:cond-mat/0403409), while its gaps are usually too narrow, and its spin splittings have had only one test against measurement (Sakano et al., arXiv:1205.3005)."}, "notes": ["The bands, and so the gap, were made self-consistent with spin–orbit coupling, with no atom moved.", "The crystal has an inversion, which with time reversal keeps every level twofold, so no band's spins are split.", "Coordinates of k are in the reciprocal axes of the conventional cell.", "The remaining notes are on the crystal's structure and ground state.", "The ground state's two gaps alone don't show whether spin–orbit coupling has inverted the bands.", "Without spin–orbit coupling, the gap in r²SCAN+rVV10 of a compound of Pb, Bi or Po can be far wider than the real one, as it is in PbTe and Bi₂Te₃.", "With spin–orbit coupling a gap in r²SCAN+rVV10 is usually too narrow, unless the bands are inverted, so it needn't be nearer the real one than the gap without."], "caution": "Some of these results are doubtful; see the notes after them.", "structure": {"cell": {"a": 8.346, "b": 11.77, "c": 4.151}, "sites": [["Ca", "2a", 0, 0, 0], ["Pb", "2b", 0.5, 0, 0], ["Pb", "4f", 0.25, 0.25, 0.5], ["S", "4h", 0.2391, 0, 0.5], ["S", "4i", 0, 0.2441, 0]], "relaxed_in": "r²SCAN+rVV10", "starting_structure": "a calculated one from the Alexandria database"}, "values": {"r²SCAN_gap_without_the_coupling_eV": 0.85, "r²SCAN_gap_with_the_coupling_eV": 0.2, "valence_top_at": "Γ", "conduction_bottom_at": "zone-boundary point k = (0, 1, 0.5)", "valence_spin_splitting_meV": 0, "valence_spin_splitting_coefficient_α_eV_Å": 0, "conduction_spin_splitting_meV": 0, "conduction_spin_splitting_coefficient_α_eV_Å": 0}, "ground_state": {"method": "r²SCAN+rVV10", "program": "dft", "energy_above_hull_meV_per_atom": 15, "magnetic_order": "none"}, "notes_on_the_results": {"notes": ["In so narrow a gap the coupling may have inverted the bands, which this calculation doesn't check.", "Without the coupling, the conduction edge at the zone-boundary point k = (0, 1, 0.5) has three levels within 1.32 eV. With it, the second pair of levels there lies 927 meV higher than the first, and the third 1.95 eV higher. The closest fit to one threefold level has a split-off energy of 1.13 eV. That doesn't count as a value, since levels so far apart may be unrelated, and fit by chance.", "Without the coupling, the valence edge isn't a threefold level that lies clear of the other bands, so it gets no split-off energy."]}, "run_times": {"this_property": ["r²SCAN single point, 2 runs (8 atoms): 8 s (54 k-points) and 14 s (225 k-points) on 4 vCPUs (Intel Xeon).", "r²SCAN single point with band energies (8 atoms, 120 k-points, bands at 124 k-points): 10 s on 16 vCPUs (Intel Xeon).", "r²SCAN single point with band energies (8 atoms, 120 k-points, bands at 8 k-points): 11 s on 4 vCPUs (Intel Xeon).", "r²SCAN+SOC single point with band energies (8 atoms, 80 k-points, with a search for the band edges over many further k-points): 13 s on 16 vCPUs (Intel Xeon).", "Together these used 8.3 vCPU-minutes."]}}